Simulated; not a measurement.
{"series": "Pt adatoms at steps of Ru", "what_changes": "the step", "about": "These values are gathered from the members' own records, and the series may have further members that aren't given here. A pair of members is compared in the methods that have both. The methods disagree on it if two put it in opposite orders, each by more than any stated margin, and it's otherwise too close to tell if one is within that margin. Signs are counted likewise. A percentage is null where the mean size is within the margin. Agreement between methods doesn't show that they're right.", "quantities": [{"quantity": "barrier for hopping along the step's foot, in eV", "methods_and_checks": ["Plane-wave PAW in the DFT code. Sites and paths were searched on a learned potential that was corrected to each member's first method, and were converged in every semilocal one, while any hybrid's values are single points. The steps lie only four to six rows apart, and wider terraces weren't tried. That, the slab's thinness and its k-mesh can each move a small value by a large part of itself. A barrier for hopping is the highest saddle on the lowest route that was found from the adatom's lowest site to a copy of it, less that site's energy. Against 5 measured barriers along steps, r²SCAN+rVV10's median error is 35% (0.27 eV), and against 10 measured Ehrlich–Schwoebel barriers it is 0.15 eV (120% of their mean size), with 0.68 eV the worst. PBEsol's are 39% and 136%, and RPBE's 30% and 98%. Always guessing the median measured value would err by 18% and 0.05 eV (44%), so both miss our marks. It was noticed afterwards that one measured descent probably counts from a trap at the step's brink. Counted so, r²SCAN+rVV10's median error falls to 0.10 eV (85%), which still misses. Real steps have kinks, at which descent can be easier."], "members": [{"member": "a B step (with a triangular microfacet) of Ru(0001)", "note": "Its own record lists a doubt.", "PBEsol": 0.73, "r²SCAN+rVV10": 0.702, "RPBE": 0.614}, {"member": "an A step (with a square microfacet) of Ru(0001)", "note": "Its own record lists a doubt.", "PBEsol": 0.831, "r²SCAN+rVV10": 0.793, "RPBE": 0.69}], "agreement": {"margin": 0.02, "all methods": {"on_each_member's_sign": {"agree": 2, "disagree": 0}, "on_each_pair's_order": {"agree": 1, "disagree": 0}}, "r²SCAN+rVV10 against PBEsol": {"on_each_member's_sign": {"agree": 2, "disagree": 0}, "on_each_pair's_order": {"agree": 1, "disagree": 0}, "mean_difference": -0.033, "mean_absolute_difference_as_percent_of_the_mean_size": 4.2, "mean_absolute_difference_in_changes_between_members_as_percent_of_their_mean_size": 9.9}, "RPBE against PBEsol": {"on_each_member's_sign": {"agree": 2, "disagree": 0}, "on_each_pair's_order": {"agree": 1, "disagree": 0}, "mean_difference": -0.129, "mean_absolute_difference_as_percent_of_the_mean_size": 16.5, "mean_absolute_difference_in_changes_between_members_as_percent_of_their_mean_size": 24.8}}}, {"quantity": "Ehrlich–Schwoebel barrier, by a hop, in eV", "methods_and_checks": ["Plane-wave PAW in the DFT code. Sites and paths were searched on a learned potential that was corrected to each member's first method, and were converged in every semilocal one, while any hybrid's values are single points. The steps lie only four to six rows apart, and wider terraces weren't tried. That, the slab's thinness and its k-mesh can each move a small value by a large part of itself. An Ehrlich–Schwoebel barrier is the descent's saddle less that of the terrace's hop. Against 5 measured barriers along steps, r²SCAN+rVV10's median error is 35% (0.27 eV), and against 10 measured Ehrlich–Schwoebel barriers it is 0.15 eV (120% of their mean size), with 0.68 eV the worst. PBEsol's are 39% and 136%, and RPBE's 30% and 98%. Always guessing the median measured value would err by 18% and 0.05 eV (44%), so both miss our marks. It was noticed afterwards that one measured descent probably counts from a trap at the step's brink. Counted so, r²SCAN+rVV10's median error falls to 0.10 eV (85%), which still misses. Real steps have kinks, at which descent can be easier."], "members": [{"member": "a B step (with a triangular microfacet) of Ru(0001)", "note": "Its own record lists a doubt.", "PBEsol": 0.151, "r²SCAN+rVV10": 0.128, "RPBE": 0.061}, {"member": "an A step (with a square microfacet) of Ru(0001)", "note": "Its own record lists a doubt.", "PBEsol": 0.254, "r²SCAN+rVV10": 0.268, "RPBE": 0.126}], "agreement": {"margin": 0.02, "all methods": {"on_each_member's_sign": {"agree": 2, "disagree": 0}, "on_each_pair's_order": {"agree": 1, "disagree": 0}}, "r²SCAN+rVV10 against PBEsol": {"on_each_member's_sign": {"agree": 2, "disagree": 0}, "on_each_pair's_order": {"agree": 1, "disagree": 0}, "mean_difference": -0.0045, "mean_absolute_difference_as_percent_of_the_mean_size": 9.1, "mean_absolute_difference_in_changes_between_members_as_percent_of_their_mean_size": 35.9}, "RPBE against PBEsol": {"on_each_member's_sign": {"agree": 2, "disagree": 0}, "on_each_pair's_order": {"agree": 1, "disagree": 0}, "mean_difference": -0.109, "mean_absolute_difference_as_percent_of_the_mean_size": 53.8, "mean_absolute_difference_in_changes_between_members_as_percent_of_their_mean_size": 36.9}}}, {"quantity": "Ehrlich–Schwoebel barrier, by exchange, in eV", "methods_and_checks": ["Plane-wave PAW in the DFT code. Sites and paths were searched on a learned potential that was corrected to each member's first method, and were converged in every semilocal one, while any hybrid's values are single points. The steps lie only four to six rows apart, and wider terraces weren't tried. That, the slab's thinness and its k-mesh can each move a small value by a large part of itself. An Ehrlich–Schwoebel barrier is the descent's saddle less that of the terrace's hop. Against 5 measured barriers along steps, r²SCAN+rVV10's median error is 35% (0.27 eV), and against 10 measured Ehrlich–Schwoebel barriers it is 0.15 eV (120% of their mean size), with 0.68 eV the worst. PBEsol's are 39% and 136%, and RPBE's 30% and 98%. Always guessing the median measured value would err by 18% and 0.05 eV (44%), so both miss our marks. It was noticed afterwards that one measured descent probably counts from a trap at the step's brink. Counted so, r²SCAN+rVV10's median error falls to 0.10 eV (85%), which still misses. Real steps have kinks, at which descent can be easier."], "members": [{"member": "a B step (with a triangular microfacet) of Ru(0001)", "note": "Its own record lists a doubt.", "PBEsol": 0.612, "r²SCAN+rVV10": 0.465, "RPBE": 0.615}, {"member": "an A step (with a square microfacet) of Ru(0001)", "note": "Its own record lists a doubt.", "PBEsol": 0.352, "r²SCAN+rVV10": 0.293, "RPBE": 0.346}], "agreement": {"margin": 0.02, "all methods": {"on_each_member's_sign": {"agree": 2, "disagree": 0}, "on_each_pair's_order": {"agree": 1, "disagree": 0}}, "r²SCAN+rVV10 against PBEsol": {"on_each_member's_sign": {"agree": 2, "disagree": 0}, "on_each_pair's_order": {"agree": 1, "disagree": 0}, "mean_difference": -0.103, "mean_absolute_difference_as_percent_of_the_mean_size": 21.4, "mean_absolute_difference_in_changes_between_members_as_percent_of_their_mean_size": 33.8}, "RPBE against PBEsol": {"on_each_member's_sign": {"agree": 2, "disagree": 0}, "on_each_pair's_order": {"agree": 1, "disagree": 0}, "mean_difference": -0.0015, "mean_absolute_difference_as_percent_of_the_mean_size": 0.9, "mean_absolute_difference_in_changes_between_members_as_percent_of_their_mean_size": 3.5}}}, {"quantity": "energy at the step's foot, from the terrace, in eV", "methods_and_checks": ["Plane-wave PAW in the DFT code. Sites and paths were searched on a learned potential that was corrected to each member's first method, and were converged in every semilocal one, while any hybrid's values are single points. The steps lie only four to six rows apart, and wider terraces weren't tried. That, the slab's thinness and its k-mesh can each move a small value by a large part of itself. It is negative where the step's foot binds the adatom more strongly than the terrace does. It wasn't checked against measurements."], "members": [{"member": "a B step (with a triangular microfacet) of Ru(0001)", "note": "Its own record lists a doubt.", "PBEsol": -0.85, "r²SCAN+rVV10": -0.796, "RPBE": -0.602}, {"member": "an A step (with a square microfacet) of Ru(0001)", "note": "Its own record lists a doubt.", "PBEsol": -1.244, "r²SCAN+rVV10": -1.197, "RPBE": -0.976}], "agreement": {"margin": 0.02, "all methods": {"on_each_member's_sign": {"agree": 2, "disagree": 0}, "on_each_pair's_order": {"agree": 1, "disagree": 0}}, "r²SCAN+rVV10 against PBEsol": {"on_each_member's_sign": {"agree": 2, "disagree": 0}, "on_each_pair's_order": {"agree": 1, "disagree": 0}, "mean_difference": 0.0505, "mean_absolute_difference_as_percent_of_the_mean_size": 4.8, "mean_absolute_difference_in_changes_between_members_as_percent_of_their_mean_size": 1.8}, "RPBE against PBEsol": {"on_each_member's_sign": {"agree": 2, "disagree": 0}, "on_each_pair's_order": {"agree": 1, "disagree": 0}, "mean_difference": 0.258, "mean_absolute_difference_as_percent_of_the_mean_size": 24.6, "mean_absolute_difference_in_changes_between_members_as_percent_of_their_mean_size": 5.1}}}, {"quantity": "adsorption energy at the step's foot, in eV", "methods_and_checks": ["Plane-wave PAW in the DFT code. Sites and paths were searched on a learned potential that was corrected to each member's first method, and were converged in every semilocal one, while any hybrid's values are single points. The steps lie only four to six rows apart, and wider terraces weren't tried. That, the slab's thinness and its k-mesh can each move a small value by a large part of itself. An adsorption energy is from the clean slab and the free atom, and is negative where the atom binds. Against 26 measured adsorption energies of metal atoms, nearly all on metals, r²SCAN+rVV10's median error is 26% (0.53 eV; always guessing the measured median gives 15%), and it binds too strongly in 21. That misses our mark of 10%."], "members": [{"member": "a B step (with a triangular microfacet) of Ru(0001)", "note": "Its own record lists a doubt.", "PBEsol": -6.666, "r²SCAN+rVV10": -6.357, "RPBE": -5.23}, {"member": "an A step (with a square microfacet) of Ru(0001)", "note": "Its own record lists a doubt.", "PBEsol": -7.005, "r²SCAN+rVV10": -6.716, "RPBE": -5.545}], "agreement": {"margin": 0.02, "all methods": {"on_each_member's_sign": {"agree": 2, "disagree": 0}, "on_each_pair's_order": {"agree": 1, "disagree": 0}}, "r²SCAN+rVV10 against PBEsol": {"on_each_member's_sign": {"agree": 2, "disagree": 0}, "on_each_pair's_order": {"agree": 1, "disagree": 0}, "mean_difference": 0.299, "mean_absolute_difference_as_percent_of_the_mean_size": 4.4, "mean_absolute_difference_in_changes_between_members_as_percent_of_their_mean_size": 5.9}, "RPBE against PBEsol": {"on_each_member's_sign": {"agree": 2, "disagree": 0}, "on_each_pair's_order": {"agree": 1, "disagree": 0}, "mean_difference": 1.45, "mean_absolute_difference_as_percent_of_the_mean_size": 21.2, "mean_absolute_difference_in_changes_between_members_as_percent_of_their_mean_size": 7.1}}}]}